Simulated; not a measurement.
{"formula": "HgPuH2Cl8", "space_group": "P-1", "property": "electric field gradients and quadrupole couplings", "method": {"name": "r²SCAN+rVV10", "program": "dft", "known_error": "These runs use the DFT code's usual PAW data, as the ground state did."}, "notes": ["The gradients are for atoms at rest. Vzz is the tensor's principal value of largest size. A coupling is the size of eQVzz/h, for the isotope's tabulated quadrupole moment Q (Stone, IAEA, INDC(NDS)-0833, 2021). A site's number counts its element's sites in the structure's order.", "Spin–orbit coupling is left out, which can move the gradients at and beside Hg and Pu. In our tests it moved some heavy elements' by next to nothing, and Bi's in Bi₂Se₃ by over half.", "We haven't compared a gradient at Hg with measurement, so the known error doesn't cover it.", "The gradients are those of the magnetic state, whose order, uneven filling of the orbitals or slight distortion can give a site a gradient or an asymmetry that the structure's symmetry forbids. Where it makes a site's atoms differ, the largest is given. An NQR line leaves out the hyperfine field of that order, which would split it.", "Our tests had no ²H.", "The remaining notes are on the crystal's structure and ground state.", "A partly filled 5f shell has several states in r²SCAN, and a calculation can end in one that is up to 0.1 eV per atom above the lowest, with another gap and another ranking of the magnetic orders.", "r²SCAN puts the filled 5f levels of plutonium too high and the empty ones too low, so the real gap may be much wider than r²SCAN's, as it was by 1.5 to 2 eV in our tests of three dioxides.", "r²SCAN+rVV10 can choose the wrong magnetic order, or give one to a crystal that really has none."], "caution": "Some of these results are doubtful; see the notes after them.", "structure": {"cell": {"a": 6.11, "b": 6.464, "c": 7.617, "alpha": 90.03, "beta": 90.21, "gamma": 87.82}, "sites": [["Hg", "1a", 0, 0, 0], ["Pu", "1b", 0, 0, 0.5], ["H", "2i", 0.2655, 0.3427, 0.1896], ["Cl", "2i", 0.2411, 0.8231, 0.2518], ["Cl", "2i", 0.245, 0.8345, 0.7539], ["Cl", "2i", 0.246, 0.3103, 0.471], ["Cl", "2i", 0.2666, 0.3426, 0.0166]], "relaxed_in": "r²SCAN+rVV10", "starting_structure": "a calculated one from the Alexandria database"}, "values": {"sites": {"Hg": {"Vzz_1e21_V_per_m2": 14.2, "asymmetry": 0.35, "Vzz_axis": "towards a neighbouring Cl", "isotope": "201Hg", "quadrupole_coupling_size_MHz": 133, "highest_NQR_line_MHz": 67.6}, "Pu": {"Vzz_1e21_V_per_m2": null}, "H": {"Vzz_1e21_V_per_m2": 1.87, "asymmetry": 0.05, "isotope": "2H", "quadrupole_coupling_size_MHz": 0.129, "highest_NQR_line_MHz": 0.098}, "Cl1": {"Vzz_1e21_V_per_m2": -8.68, "asymmetry": 0.71, "isotope": "35Cl", "quadrupole_coupling_size_MHz": 17.1, "highest_NQR_line_MHz": 9.26}, "Cl2": {"Vzz_1e21_V_per_m2": -9.2, "asymmetry": 0.84, "isotope": "35Cl", "quadrupole_coupling_size_MHz": 18.2, "highest_NQR_line_MHz": 10.1}, "Cl3": {"Vzz_1e21_V_per_m2": -5.95, "asymmetry": 0.7, "isotope": "35Cl", "quadrupole_coupling_size_MHz": 11.7, "highest_NQR_line_MHz": 6.34}, "Cl4": {"Vzz_1e21_V_per_m2": 25.8, "asymmetry": 0.45, "isotope": "35Cl", "quadrupole_coupling_size_MHz": 50.9, "highest_NQR_line_MHz": 26.3}}}, "ground_state": {"method": "r²SCAN+rVV10", "program": "dft", "energy_above_hull_meV_per_atom": 44, "magnetic_order": "ferromagnetic", "kind_of_order_is_decided_in_this_method": false}, "notes_on_the_results": {"notes": ["In 10²¹ V/m², Vzz comes out as −31.9 (asymmetry 0.17) at Pu. That isn't given as a value, since the f shell may be partly filled, and this calculation can't be relied on for which of its orbitals are filled.", "Where the asymmetry is near 1, Vzz's sign and axis say little.", "The remaining notes are on the crystal's structure and ground state.", "The ground state's moments on plutonium are the spins alone, without the orbital moments that spin–orbit coupling brings. The real moments on plutonium, and their order, may be quite different, or they may vanish.", "The magnetic order is undecided, since the lowest states are too close to rank with confidence."]}, "run_times": {"this_property": ["r²SCAN+rVV10 single point with electric field gradients (12 atoms, 144 k-points, spin-polarised): 1.9 min on 4 vCPUs (Intel Xeon)."]}}